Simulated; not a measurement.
{"formula": "Rb3CeTb3Se8", "space_group": "R-3m", "property": "effective masses", "method": {"name": "r²SCAN+rVV10 without spin–orbit coupling or phonons, as the bare bands' conductivity masses, averaged over each edge's carriers at 300 K", "program": "Our DFT code and BoltzTraP2 26.3.1"}, "notes": ["A carrier's mass is the harmonic mean over directions.", "The distance to the next band is the least at one k-point, among the states within 0.1 eV of the edge.", "A density-of-states mass gives the effective density of states at 300 K, and can lie under the conductivity mass where a band isn't parabolic.", "Real 4f levels, which are left out, can lie within the gap, and then take the place of a band edge.", "Spin–orbit coupling splits a degenerate valence top, and can make the holes' density-of-states mass lighter.", "Values are capped at 50 mₑ. A heavier mass is only rough, and the interpolation's noise can make it far too light.", "Coordinates of k are in the reciprocal axes of the conventional cell.", "The remaining notes are on the crystal's structure and ground state.", "Tb is calculated as trivalent, with its 4f electrons held in the core, so their moment and levels are left out. Its PAW file is pslibrary's, regenerated with an added f projector that was set by agreement with VASP.", "r²SCAN leaves the 4f electron of trivalent Ce at the Fermi level, which can make an insulator a metal. A partly filled 4f shell has several states in r²SCAN, and a calculation can end in one that is up to 0.1 eV per atom above the lowest."], "caution": "Some of these results are doubtful; see the notes after them.", "structure": {"cell": {"a": 8.362, "c": 23.985}, "sites": [["Rb", "9d", 0.5, 0, 0.5], ["Ce", "3a", 0, 0, 0], ["Tb", "9e", 0.5, 0, 0], ["Se", "6c", 0, 0, 0.2677], ["Se", "18h", 0.1661, 0.8339, 0.065]], "relaxed_in": "r²SCAN+rVV10", "starting_structure": "a calculated one from the Alexandria database"}, "values": {"electron_mass_mₑ": "over 50", "electron_masses_by_direction_mₑ": {"in the ab plane": "over 50", "along c": "over 50"}, "electron_density_of_states_mass_mₑ": 29, "effective_density_of_conduction_states_at_300_K_per_cm3": 3.9e+21, "conduction_bottom_at": "zone-boundary point k = (0, 0, 1.5)", "distance_to_the_next_conduction_band_eV": 0.17, "hole_mass_mₑ": 1.1, "hole_masses_by_direction_mₑ": {"in the ab plane": 0.73, "along c": 9.3}, "hole_density_of_states_mass_mₑ": 2.3, "effective_density_of_valence_states_at_300_K_per_cm3": 8.5e+19, "valence_top_at": "Γ", "distance_to_the_next_valence_band_eV": 0.0}, "ground_state": {"method": "r²SCAN+rVV10", "program": "our DFT code", "energy_above_hull_meV_per_atom": 26, "magnetic_order_without_the_4f_moments_of_Tb": "none"}, "notes_on_the_results": {"notes": ["The conduction band comes within 0.02 eV of its bottom at Γ too.", "Electrons, whose edge lies at the zone-boundary point k = (0, 0, 1.5): 2200 mₑ in the ab plane and 18000 along c, with a harmonic mean of 3100. Their band comes within 0.02 eV of that edge at Γ, where the gap counts as direct. Their density-of-states mass, with all bands and valleys, is 28.7 mₑ. At the edge's own wavevector, the next band lies 0.21 eV higher. Among the states within 0.1 eV of the edge, that vertical distance falls to about 0.17 eV.", "Two bands meet at the valence top, to within 5 meV.", "HSE06 puts a band edge in another valley, so the masses may differ from these.", "The gap of these bands, 1.07 eV, is well under HSE06's, 1.96, so their edges may be other states than the real ones, or have other shapes.", "The conduction band may be cerium's 4f, which r²SCAN misplaces.", "The remaining notes are on the crystal's structure and ground state.", "At its size, the gap in r²SCAN+rVV10 is typically 20 to 40% too narrow, by our tests, and can be under half the real one.", "Its Ce comes out tetravalent, with no moment, which is doubtful in a compound without N, O, F or Cl: in our tests Ce was trivalent in all 30 such compounds that had a gap and a measured structure, though most of their formulas ask for that. So the real crystal, if it exists, may have moments on Ce, and then a narrower gap or none, whatever the method's usual error."], "on_the_method": {"known_error": "We have no test on bands as narrow as its electrons', whose masses depend strongly on the functional, and whose real carriers often hop as small polarons."}}, "run_times": {"this_property": ["Our DFT code, r²SCAN+rVV10 single point with band energies, 6 runs (15 atoms, 25 k-points): from 10 s (bands at 17 k-points) to 62 s (bands at 320 k-points) on 16 vCPUs, summing to 3.6 min.", "Our DFT code, r²SCAN+rVV10 single point with band energies (15 atoms, 25 k-points, bands at 1 k-point): 29 s on 4 vCPUs (Intel Xeon).", "BoltzTraP2, band interpolation and Boltzmann transport (15 atoms, 12 bands, 471 irreducible k-points): 12 s on 4 vCPUs (AMD EPYC).", "Together these used 61 vCPU-minutes."]}}